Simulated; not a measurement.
{"formula": "FeCoPt3", "space_group": "P2_1/m", "property": "magnetic ground state among collinear orders", "method": {"name": "r²SCAN", "program": "dft", "known_error": "On metals of V to Ni other than oxides and halides in our tests, it told rightly whether a magnet has a net moment or is an antiferromagnet in 82 of 96, made strong magnets' net moments 14% too large on average, and gave moments to 13 of 22 that have no magnetic order. Its competing phases and elements may have used any of our builds. Put on one zero, their energies agreed within 0.13 meV per atom in nine of ten, but about one magnetic run in fifty ended in another state."}, "notes": ["The moments are spins alone, and a site's is that within a sphere whose radius is about 0.4 of its atom's shortest bond.", "A label such as Pt1 counts that element's sites, in the structure's order.", "The values with spin–orbit coupling rest on a further run, with no atom moved and the spins started along c. All the others leave it out.", "Moments that are too large can reverse the polarisation's sign, as they do in iron.", "r²SCAN puts the magnetic metals Cr, Fe and Co too low in energy beside many of their compounds, so one that has been made can seem unstable, most of all where that element is among its competing phases.", "In our tests r²SCAN made most magnetic metals' net moments too large, a few by over half. A weak moment can be several times too large, and even a large one may not be real."], "caution": "Some of these results are doubtful; see the notes after them.", "structure": {"cell": {"a": 4.702, "b": 4.388, "c": 7.164, "beta": 108.86}, "sites": [["Fe", "2e", 0.2306, 0.25, 0.2978], ["Co", "2e", 0.6194, 0.25, 0.0966], ["Pt", "2e", 0.0492, 0.25, 0.9059], ["Pt", "2e", 0.4489, 0.25, 0.7117], ["Pt", "2e", 0.8259, 0.25, 0.4873]], "relaxed_in": "r²SCAN", "starting_structure": "a calculated one from the Alexandria database"}, "values": {"magnetic_order": "ferromagnetic", "kind_of_order_is_decided_in_this_method": true, "net_moment_μB_per_formula_unit": 6.4, "magnetisation_T": 1.07, "site_moments_μB": {"Fe": 3.39, "Co": 2.16, "Pt1": 0.42, "Pt2": 0.4, "Pt3": 0.36}, "spin_polarisation_at_fermi_level_percent": -22, "with_spin_orbit": {"sizes_of_spin_moments_μB": {"Fe": 3.38, "Co": 2.16, "Pt": 0.38}, "net_spin_moment_μB_per_formula_unit": 6.35}, "without_it_on_the_same_k_points": {"sizes_of_spin_moments_μB": {"Fe": 3.39, "Co": 2.17, "Pt": 0.4}, "net_spin_moment_μB_per_formula_unit": 6.44}, "list_of_orders": [{"order": "parallel spins", "energy_meV_per_magnetic_atom": 0}, {"order": "spins opposed in none of the Co–Co pairs at 2.64 Å, none of the Co–Fe pairs at 2.77 Å and all of the Fe–Fe pairs at 3.86 Å", "energy_meV_per_magnetic_atom": 83}, {"order": "spins opposed in all of the Co–Co pairs at 2.64 Å, none of the Co–Fe pairs at 2.77 Å and none of the Fe–Fe pairs at 3.86 Å", "energy_meV_per_magnetic_atom": 161}, {"order": "Co opposed to Fe (spins opposed in none of the Co–Co pairs at 2.64 Å, all of the Co–Fe pairs at 2.77 Å and none of the Fe–Fe pairs at 3.86 Å)", "energy_meV_per_magnetic_atom": 196}]}, "ground_state": {"method": "r²SCAN", "program": "dft", "energy_above_hull_meV_per_atom": 53}, "notes_on_the_results": {"notes": ["By their coarse meshes of k-points, the list's energies can be several meV off.", "The polarisation is averaged over about 0.1 eV, and is negative since it favours the minority spin.", "This is the lowest state found from 26 collinear starts. The list's distances and energies, per Fe or Co atom, are from rougher runs with fewer k-points, on the structure relaxed from parallel spins. With the two compared states relaxed and with the full k-points, the best other state lies 77 meV per Fe or Co atom higher. The list leaves out further states, from +165 up."]}}